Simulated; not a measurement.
{"fragment": "N2", "formula": "N2", "covered_by": "Me-amd*, 4 in the cell, or 2.5 a nm²", "abbreviations": {"Me-amd": "N,N'-dimethylacetamidinate, C4H9N2"}, "face": "Ir(111)", "about": "Part of a network of reactions for the thermal atomic layer deposition of Ir on itself. The slab was cut from the crystal at rev-vdW-DF2's lattice (a = 3.859 Å), and is 11.1 Å thick, with its lowest 67% of atoms held. In rev-vdW-DF2's tests of this slab with Cl, CO and an adatom, a finer k-mesh than the energies' moved an energy of adsorption by up to 0.02 eV (1.0%), a wider cell (where the site was the same) by 0.05 eV (2.3%), and more held layers by 0.06 eV (2.9%), where the percentages are of those energies' mean size.", "method": "Plane-wave PAW DFT in our DFT code. rev-vdW-DF2 made the structures and vibrations, from starts that learned potentials proposed, and r²SCAN+rVV10, optB88-vdW and RPBE are single points on those structures. optB88-vdW is close kin to rev-vdW-DF2, so their agreement shows little. RPBE has no dispersion, so it binds large fragments too weakly, to the slab and to each other. A star marks what is adsorbed. Energies are electronic, with no zero-point energy unless they say so. PET-MAD ran with D3 dispersion. The slab is Ir150, with its lowest 100 atoms held, in a cell of 1.61 nm² by 30 Å, with a dipole correction. Its k-mesh is 2×2 shifted for structures and 3×3 shifted for energies, which are extrapolated from a Gaussian smearing of 0.2 eV. Each energy had a search for lower electronic states. rev-vdW-DF2's also tested for a magnet, and the other methods have spin only where it found one. In a bond or a structure the slab's atoms are marked (s) and the layer's (l), and z is from the slab's highest atom under the layer alone. Atoms count as bonded within 1.22 times the sum of their covalent radii plus 0.1 Å, and hollows of different stacking aren't told apart. Wavenumbers are with the slab held still, so by the reduced mass the stretch of a bond to one of its atoms is too low, by up to about half where that atom is much the lighter. The layer is held still too, so the stretch of a heavy atom's bond to one of its light atoms can be several times too low. The layer's copies are spectators, and whatever the equation names is added to them. Every structure has that same count, which stay whole on the slab but are arranged anew, and its energy is taken against the layer alone, as its own search arranged it, which needn't be the lowest way. What is added can squeeze the spectators into the rest of a small cell, which can cost more than on a wide face at this coverage. Only a metal atom that is added, bare or in a complex, may bond to spectators, and not if one of its ligands is their like. Any other bond to one counts as another species, and so as another step. Whether such a layer would form, or last at a process's temperature, isn't tested here.", "the_layer_alone_in_rev-vdW-DF2": {"copies_by_their_bonds": {"N to 1 Ir (×2)": 4}}, "known_errors": ["Against 9 binding energies of H, O and small molecules on Ru, Rh and Ir, derived from measurements, the mean absolute error was 0.33 eV (29% of the mean size) in rev-vdW-DF2, 0.49 (43%) in r²SCAN+rVV10, 0.33 (29%) in optB88-vdW and 0.29 (25%) in RPBE. In rev-vdW-DF2, all of them were too strong. RPBE's error is mostly that of NH₃ and two alkanes, which it binds too weakly or not at all. In rev-vdW-DF2, 7 differences between them of over 0.2 eV (0.61 on average) were 25% off, and 100% had the right sign. So rev-vdW-DF2 missed our pass mark (0.2 eV and 25%, with differences under 50% off and 85% right in sign). Trends between faces are barely tested. No measured case had a halogen, a precursor or a large ligand, or was on Mo or a compound.", "That check is of clean faces. Among spectators only two values were checked, water's binding among O on Ru and CO's barrier to burning among O on Rh (with 0.44 of a layer, against the measured 0.5), and the mean absolute error was 0.18 eV (20% of the mean size) in rev-vdW-DF2, 0.33 (37%) in r²SCAN+rVV10, 0.18 (21%) in optB88-vdW and 0.27 (30%) in RPBE. These are too few for a pass.", "A lower arrangement may exist. A fragment that is no step's reactant has seldom had such a start.", "Of 161 random states and tops on covered faces, a search twice as long from another seed found one lower by over 0.1 eV for 29 (18%), by 1.12 eV at most, and only a higher one for 25. It found one for 1 of the 2 that had none.", "In 14 random cases with no spin in the narrower cells, VASP's r²SCAN+rVV10 gave the saddles' heights over their two ends within 0.008 eV of this program's on average (1.0% of their mean size), and 0.04 eV at worst."], "search": "The learned potential PET-MAD relaxed 73 starts, and then 32 changes to the lowest. Another learned potential relaxed the lowest again. DFT relaxed 4 of the proposed structures.", "reaction": "N2(g) → N2*", "its_energy_eV": {"covered": {"rev-vdW-DF2": -0.61, "r²SCAN+rVV10": -0.72, "optB88-vdW": -0.62, "RPBE": -0.13, "range": "0.59 eV, 113% of their mean size (0.11 eV without RPBE)", "signs": "agree"}, "clean": {"rev-vdW-DF2": -0.62, "r²SCAN+rVV10": -0.77, "optB88-vdW": -0.6, "RPBE": -0.18}}, "rise_from_the_clean_face_eV": {"rev-vdW-DF2": 0.01, "r²SCAN+rVV10": 0.06, "optB88-vdW": -0.02, "RPBE": 0.04, "range": "0.08 eV, of values near zero (0.08 eV without RPBE)", "signs": "too near zero to tell"}, "in_rev-vdW-DF2": {"bonded": "N to 1 Ir", "bonded_on_the_clean_face": "N to 1 Ir", "bonds_to_the_slab_Å": {"N1–Ir(s)": [1.89]}, "own_bonds_Å": {"N1–N2": 1.13}, "bader_charge_e": -0.31, "bader_charges_e": {"N1": -0.26, "N2": -0.05}, "work_function_eV": {"the_layer_alone": 3.1, "with_it": 3.17}, "wavenumbers_cm-1": "87 126 396 399 415 2063", "to_the_nearest_spectators_Å": ["N2–H(l) 2.88", "N1–C(l) 2.99", "N2–H(l) 3.31"], "structure_Å": "N1 0.00 0.00 1.96; N2 -0.16 0.08 3.07; Ir(s) 0.20 -0.10 0.08; H(l) -2.48 -1.61 3.22; C(l) 2.53 -1.42 2.68; H(l) -3.44 0.50 3.03"}, "notes": ["Some of the clean face's values are from a cell of another width."], "run_times": ["a search for a fragment's layers with the learned potential PET-MAD (270 atoms): 10,262 s on 16 vCPUs (AMD EPYC).", "anneals by molecular dynamics, and relaxations with a learned potential, and not DFT (210 atoms): 48 s on one shared H100.", "relaxations with a learned potential, and not DFT, 2 runs (210 to 212 atoms): 1 to 2 s each on one shared H100.", "rev-vdW-DF2 relaxation of a slab in our DFT code, 9 runs (210 to 212 atoms): 358 to 1,007 s each on 16 vCPUs (AMD EPYC, Intel Xeon).", "rev-vdW-DF2 single point on a slab in our DFT code, with a search for lower electronic states, 2 runs (210 to 212 atoms): 1,086 to 1,090 s each on 32 vCPUs (AMD EPYC, Intel Xeon).", "a search for a fragment's poses with the learned potential PET-MAD (152 atoms): 238 s on 16 vCPUs (Intel Xeon).", "a search for a fragment's poses among spectators with the learned potential PET-MAD (212 atoms): 1,174 s on 16 vCPUs (AMD EPYC).", "r²SCAN+rVV10 single point on a slab in our DFT code, with a search for lower electronic states, 2 runs (210 to 212 atoms): 612 to 903 s each on 32 vCPUs (Intel Xeon).", "optB88-vdW single point on a slab in our DFT code, with a search for lower electronic states, 2 runs (210 to 212 atoms): 160 to 194 s each on 32 vCPUs (AMD EPYC, Intel Xeon).", "RPBE single point on a slab in our DFT code, with a search for lower electronic states, 2 runs (210 to 212 atoms): 112 to 217 s each on 32 vCPUs (AMD EPYC, Intel Xeon).", "rev-vdW-DF2 single point on a slab in our DFT code, with a search for lower electronic states (210 atoms): 254 s on 16 vCPUs (Intel Xeon).", "rev-vdW-DF2 force constants of an adsorbate by finite differences in our DFT code (212 atoms): 1,216 s on 16 vCPUs (Intel Xeon)."]}